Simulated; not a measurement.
{"formula": "Y2NiZnC", "space_group": "P4/mmm", "property": "orbital make-up of the electronic states", "method": {"name": "r²SCAN, with Löwdin's projections of the states", "program": "our DFT code", "known_error": "In our tests on 61 crystals, our DFT code and VASP agreed within 0.05 eV on a centre and 1 point on a share nine times in ten, but another choice of orbitals often changes a share by 10 to 60% of itself, and typically moves a centre by 0.1 eV, or by 0.3 for an early metal's d and 0.7 for a metal's p."}, "notes": ["Our DFT code projects the states on free atoms' orbitals, made orthogonal by Löwdin's method, and our own script averages over energy, so counts and shares are approximate.", "A shell's centre is the mean energy of the middle 80% of its filled states, over all its element's atoms, and its marks are the means around their 10% and 90% points. Its count includes its share of the bonds, so a formally empty shell has one too.", "In our tests against measurement (in arXiv:1505.05245 and arXiv:2007.11150), r²SCAN put the d states of Zn and Cd 1.6 to 3.2 eV too high.", "Energies are from the Fermi level, and states are counted down to −12 eV, or −17 for Y 4d, Zn 3d and C 2p. A shell may have gaps between its marks, so its centre is a mean and needn't be a level. Weight in a distant band can pull a mark far out, and the centre too.", "Densities of states are of both spins, and are converged to about 5%, except beside narrow peaks and in dips. Those at the Fermi level are averaged over about 0.1 eV, so beside a steep edge they take in its tail.", "The rest of the states lies in shells that aren't named, such as most elements' outer s, or in no orbital, as between the atoms. Most metals' empty p shells aren't projected on, so their neighbours' counts and shares take in part of that weight.", "The d shell of Y is wide enough to take in part of the neighbours' states, so its weight in the filled states and at the Fermi level can be too high."], "values": {"filled_shells": {"Y 4d": {"electrons_per_atom": 2.3, "centre_eV": -2.36, "lower_mark_eV": -6.5, "upper_mark_eV": -0.3}, "Ni 3d": {"electrons_per_atom": 8.7, "centre_eV": -2.61, "lower_mark_eV": -4.5, "upper_mark_eV": -1.3}, "Zn 3d": {"electrons_per_atom": 9.9, "centre_eV": -7.46, "lower_mark_eV": -7.5, "upper_mark_eV": -7.4}, "C 2p": {"electrons_per_atom": 3.5, "centre_eV": -3.55, "lower_mark_eV": -5.5, "upper_mark_eV": -1.2}}, "states_at_the_fermi_level_per_eV_per_atom": 0.75, "mean_states_per_eV_per_atom_in_ranges_from_the_fermi_level": {"−1.5 to 0 eV": 0.49, "−0.3 to 0 eV": 0.61, "0 to 0.3 eV": 0.93, "0 to 1.5 eV": 0.58}, "shares_at_the_fermi_level_percent": {"Y 4d": 42, "Ni 3d": 25, "C 2p": 13, "the rest": 19}, "states_at_the_fermi_level_per_eV_per_atom_of_its_element": {"Y 4d": 0.79, "Ni 3d": 0.95, "Zn 3d": 0.009, "C 2p": 0.48}}, "structure": {"cell": {"a": 4.979, "c": 3.652}, "sites": [["Y", "2e", 0, 0.5, 0.5], ["Ni", "1a", 0, 0, 0], ["Zn", "1c", 0.5, 0.5, 0], ["C", "1b", 0, 0, 0.5]], "relaxed_in": "r²SCAN", "starting_structure": "a calculated one from the Alexandria database"}, "ground_state": {"method": "r²SCAN", "program": "our DFT code", "energy_above_hull_meV_per_atom": 76, "magnetic_order": "none"}, "notes_on_the_results": {"notes": ["Within 1.5 eV of the Fermi level the density of states, per eV and atom and averaged over about 0.1 eV, is highest (0.98) at +0.15 eV. It stays above half of that from −0.53 to +0.68 eV. Within 1.5 eV of the Fermi level it is lowest (0.29) at −0.75 eV."]}, "run_times": {"this_property": ["Our DFT code, r²SCAN single point with density of states (5 atoms, 490 k-points, 3,042-point k-mesh for the density of states): 16 s on 4 vCPUs (AMD EPYC)."]}}